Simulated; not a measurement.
{"film": "amorphous In–Ga–Zn oxide (In:Ga:Zn = 1:3:6)", "defect": "none", "method": "Plane-wave PAW DFT in VASP 6.6.1, with the potentials In_d, Ga_d_GW, Zn, O and H, at 450 eV, in a periodic amorphous cell of about 72 metal atoms, made self-consistent at the one k-point (¼, ¼, ¼). Each run begins with a rough one in PBEsol, which in a charged cell gives a BRMIX warning, as it starts from neutral atoms. Every run is a single point at a structure that r²SCAN relaxed in our DFT code, in a cell that a learned potential had quenched. r²SCAN and LAK are meta-GGAs, and HSE06 is a screened hybrid. A shift is a core electron's binding energy, as XPS sees it, less its element's mean in the perfect cell. An initial-state shift has no hole, and is that of the depth of r²SCAN's 1s level, for the metals too. A shift with the hole comes from the cost in total energy of taking an electron from one atom's O 1s, In 3d, Ga 2p or Zn 2p shell and out of the cell, while the valence electrons relax, without spin, and the atoms and the other core electrons are held. That cost less the 1s level's depth is set against its mean over eight O, or two atoms of that metal, drawn at random from the perfect cell, and the difference is added to the initial-state shift. So a cell's drawn atoms of one element have the same mean shift in every method, and the methods' agreement on the metals is partly by construction. The crystals were relaxed in r²SCAN in VASP, and then run likewise. In, Ga and Zn count as bonded to O within 2.65, 2.35 and 2.5 Å, and to H within 2.45, 2.2 and 2.25, and H to O within 1.3.", "film's_making": "The film is modelled by 8 cubic, periodic and stoichiometric cells of 154 atoms, with no surface and no hydrogen of their own. A learned potential cooled each from a melt, at 10 K/ps from 1,900 to 700 K, at no pressure. r²SCAN relaxed the cells to zero pressure, though a cube keeps a shear stress of about 1 GPa, and aged them: it put a vacancy (neutral, and +2) or a proton at each O, or a hydride beside each metal atom, relaxed, undid that and relaxed again, and kept any form that was over 0.04 eV lower with no O–O or metal–metal bond. A wider search can still find lower ones. A sputtered or ALD film isn't made so, and its structure may differ.", "known_errors": "An initial-state shift can have the wrong sign beside a defect: in our first 450 or so defects, r²SCAN's hole added 0.4 to 1.0 eV at a hydroxyl, and took 0.3 to 1.0 eV from a metal with trapped electrons, 0.2 ± 0.1 from a hydride's metal and 0.1 ± 0.2 from an O beside a vacancy. Beside a charged defect that was alone, with no free carriers, the shifts would be roughly 0.2 eV higher for each positive charge and lower for each negative one, which can be 100% of them, and that isn't added. The few drawn atoms leave the zero of the shifts with a hole unsure by about 0.04 eV, or 8% of a shift of 0.5 eV. In five defects' cells, a cutoff of 600 eV or four k-points moved r²SCAN's shifts by at most 0.01 eV, or 2% of their mean size. Between gases, such shifts were within about 5% of those of PySCF with all electrons, though each metal had only two or three gases. No larger cell was tried, and no second code has repeated a film.", "lab_check": "Against hydroxyls' measured O 1s shifts in eight crystalline hydroxides and oxyhydroxides, r²SCAN's were 14% (0.16 eV) off on average, mostly too small, which passes our bar of 25%. LAK's and HSE06's were 12% off. In amorphous InGaZnO₄, ZnGa₂O₄ and ZnAl₂O₄, seven separations of O 1s from a metal's line, less the same in that metal's own oxide, were 92% (0.23 eV) off in r²SCAN, which misses that bar, though the sources themselves scatter by 0.1 to 0.3 eV. The shifts of metal–metal bonds in GaSe and InSe had the right sign and were 33% too small, but are too few for a test. No shift at a vacancy or a hydride was checked.", "summary_of": "XPS shifts", "density_g/cm³": 5.44, "cells": 8, "the Ga 2p shift of an atom drawn at random, with the hole, in eV": {"values": 16, "mean": {"r²SCAN": 0.0, "LAK": 0.0, "HSE06": 0.0}, "standard_deviation": {"r²SCAN": 0.22, "LAK": 0.22, "HSE06": 0.23}, "least": {"r²SCAN": -0.35, "LAK": -0.36, "HSE06": -0.37}, "most": {"r²SCAN": 0.38, "LAK": 0.41, "HSE06": 0.41}, "mean_by_the_atom's_neighbours,_or_for_a_hydroxyl's_H_by_its_O's": {"4 O (13 values)": {"r²SCAN": 0.03, "LAK": 0.03, "HSE06": 0.03}, "5 O (3 values)": {"r²SCAN": -0.15, "LAK": -0.15, "HSE06": -0.16}}}, "the In 3d shift of an atom drawn at random, with the hole, in eV": {"values": 16, "mean": {"r²SCAN": 0.09, "LAK": 0.09, "HSE06": 0.09}, "standard_deviation": {"r²SCAN": 0.24, "LAK": 0.24, "HSE06": 0.25}, "least": {"r²SCAN": -0.29, "LAK": -0.31, "HSE06": -0.3}, "most": {"r²SCAN": 0.42, "LAK": 0.43, "HSE06": 0.44}, "mean_by_the_atom's_neighbours,_or_for_a_hydroxyl's_H_by_its_O's": {"5 O (8 values)": {"r²SCAN": 0.07, "LAK": 0.06, "HSE06": 0.07}, "6 O (7 values)": {"r²SCAN": 0.08, "LAK": 0.08, "HSE06": 0.07}}}, "the O 1s shift of an atom drawn at random, with the hole, in eV": {"values": 64, "mean": {"r²SCAN": -0.04, "LAK": -0.04, "HSE06": -0.04}, "standard_deviation": {"r²SCAN": 0.45, "LAK": 0.46, "HSE06": 0.47}, "least": {"r²SCAN": -1.23, "LAK": -1.22, "HSE06": -1.24}, "most": {"r²SCAN": 1.3, "LAK": 1.3, "HSE06": 1.36}, "mean_by_the_atom's_neighbours,_or_for_a_hydroxyl's_H_by_its_O's": {"Ga2Zn (8 values)": {"r²SCAN": 0.41, "LAK": 0.43, "HSE06": 0.44}, "Ga2Zn2 (3 values)": {"r²SCAN": 0.66, "LAK": 0.66, "HSE06": 0.68}, "GaZn2 (9 values)": {"r²SCAN": -0.16, "LAK": -0.16, "HSE06": -0.18}, "GaZn3 (9 values)": {"r²SCAN": 0.01, "LAK": 0.0, "HSE06": 0.01}, "InGa2 (3 values)": {"r²SCAN": 0.27, "LAK": 0.29, "HSE06": 0.29}, "InGaZn (6 values)": {"r²SCAN": -0.12, "LAK": -0.1, "HSE06": -0.12}, "InGaZn2 (7 values)": {"r²SCAN": -0.04, "LAK": -0.05, "HSE06": -0.03}, "InZn2 (3 values)": {"r²SCAN": -0.75, "LAK": -0.75, "HSE06": -0.77}, "InZn3 (6 values)": {"r²SCAN": -0.34, "LAK": -0.36, "HSE06": -0.36}, "Zn4 (3 values)": {"r²SCAN": -0.04, "LAK": -0.06, "HSE06": -0.06}}}, "the Zn 2p shift of an atom drawn at random, with the hole, in eV": {"values": 16, "mean": {"r²SCAN": 0.05, "LAK": 0.05, "HSE06": 0.05}, "standard_deviation": {"r²SCAN": 0.32, "LAK": 0.33, "HSE06": 0.34}, "least": {"r²SCAN": -0.52, "LAK": -0.53, "HSE06": -0.53}, "most": {"r²SCAN": 0.6, "LAK": 0.63, "HSE06": 0.62}}, "the binding energy of O 1s less Ga 2p's, less the same in crystalline β-Ga₂O₃, in eV": {"values": 8, "mean": {"r²SCAN": -0.2, "LAK": -0.19, "HSE06": -0.22}, "standard_deviation": {"r²SCAN": 0.05, "LAK": 0.05, "HSE06": 0.05}, "least": {"r²SCAN": -0.28, "LAK": -0.27, "HSE06": -0.3}, "most": {"r²SCAN": -0.13, "LAK": -0.12, "HSE06": -0.15}}, "the binding energy of O 1s less In 3d's, less the same in crystalline In₂O₃, in eV": {"values": 8, "mean": {"r²SCAN": 0.24, "LAK": 0.23, "HSE06": 0.19}, "standard_deviation": {"r²SCAN": 0.11, "LAK": 0.11, "HSE06": 0.1}, "least": {"r²SCAN": 0.07, "LAK": 0.05, "HSE06": 0.01}, "most": {"r²SCAN": 0.39, "LAK": 0.39, "HSE06": 0.33}}, "the binding energy of O 1s less Zn 2p's, less the same in crystalline ZnO, in eV": {"values": 8, "mean": {"r²SCAN": -0.26, "LAK": -0.25, "HSE06": -0.24}, "standard_deviation": {"r²SCAN": 0.03, "LAK": 0.02, "HSE06": 0.03}, "least": {"r²SCAN": -0.32, "LAK": -0.28, "HSE06": -0.28}, "most": {"r²SCAN": -0.22, "LAK": -0.22, "HSE06": -0.2}}}